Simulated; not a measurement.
{"formula": "Bi2CoTiO6", "space_group": "P2_1/c", "property": "phonon spectrum", "method": {"name": "harmonic phonons by finite displacements in r²SCAN+U", "program": "Our DFT code for the forces and phonopy 4.13 for the interpolation, with our own scripts for the force constants and sums", "known_error": "In our tests of r²SCAN, 11 of 136 crystals with a measured structure had an imaginary mode, and in 7 crystals whose lowest mode was at 20i to 73i cm⁻¹, VASP's lay within 9 cm⁻¹ of it."}, "notes": ["The force constants are from frozen waves at 8 distinct wavevectors, on a superlattice that is at least 10 Å across.", "The LO–TO splitting is from Born charges and ε∞ found by perturbation theory in our DFT code with PBEsol+U, on the crystal as relaxed in PBEsol+U, with a U of 3.32 eV on Co, so the longitudinal modes and the highest frequency are less sure than the rest.", "The zone's boundary is listed only where a wave doubles the cell.", "The dispersion's lines are in the reciprocal axes of the conventional cell, and run from Γ up to the wave that doubles the primitive cell. A point with * is interpolated, which is least sure for the lowest branches, and can make a real mode imaginary. At ζ = 0 the longitudinal modes have their shift for that direction.", "A negative frequency is an imaginary one.", "Wavevectors q are in the reciprocal axes of the conventional cell.", "The vibrations are calculated without spin–orbit coupling, which can shift them with such heavy atoms.", "The remaining notes are on the crystal's structure and ground state.", "In our tests on oxides, the gap in r²SCAN with a U missed measured ones by 0.5 eV on average, and was about as often too wide as too narrow.", "With spin–orbit coupling a gap in r²SCAN+U is usually too narrow, so it needn't be nearer the real one than the gap without.", "r²SCAN+U can choose the wrong magnetic order, or give one to a crystal that really has none."], "caution": "Some of these results are doubtful; see the notes after them.", "structure": {"cell": {"a": 5.443, "b": 5.721, "c": 9.48, "beta": 124.49}, "sites": [["Bi", "4e", 0.239, 0.0501, 0.7483], ["Co", "2a", 0, 0, 0], ["Ti", "2d", 0.5, 0, 0.5], ["O", "4e", 0.1549, 0.1849, 0.4547], ["O", "4e", 0.269, 0.7087, 0.4484], ["O", "4e", 0.3598, 0.033, 0.2571]], "relaxed_in": "r²SCAN+U (U = 2.3 eV on Co and 1.4 eV on Ti)", "starting_structure": "a calculated one from the Open Quantum Materials Database"}, "values": {"has_imaginary_modes": true, "most_imaginary_frequency_cm-1": -39, "most_imaginary_at": "q = (1/2, 1/2, 1/2)", "highest_frequency_cm-1": 654, "optical_frequencies_at_gamma_cm-1": [8, 51, 56, 58, 61, 72, 74, 97, 99, 102, 108, 127, 142, 154, 173, 194, 196, 201, 210, 213, 220, 232, 238, 246, 261, 265, 275, 282, 296, 296, 302, 318, 324, 326, 332, 341, 344, 345, 374, 381, 391, 407, 414, 416, 428, 429, 430, 443, 445, 469, 480, 493, 494, 522, 560, 640, 653], "frequencies_at_zone_boundary_cm-1": {"q = (1/2, 1/2, 1/2)": [-39, -39, 39, 39, 45, 45, 63, 63, 66, 66, 117, 117, 147, 147, 153, 153, 157, 157, 170, 170, 189, 189, 201, 201, 215, 215, 253, 253, 261, 261, 282, 282, 299, 299, 320, 320, 326, 326, 359, 359, 376, 376, 383, 383, 416, 416, 419, 419, 454, 454, 481, 481, 481, 481, 533, 533, 564, 564, 644, 644], "q = (1/2, 0, 0)": [-28, 8, 24, 44, 45, 62, 66, 68, 76, 82, 87, 90, 116, 131, 142, 149, 179, 184, 188, 188, 205, 206, 207, 220, 234, 235, 236, 245, 259, 270, 279, 280, 283, 294, 302, 313, 323, 324, 331, 342, 344, 358, 395, 396, 404, 419, 419, 427, 446, 446, 466, 473, 485, 489, 505, 526, 583, 609, 649, 652], "q = (1/2, 1/2, 0)": [-27, -27, 39, 39, 60, 60, 65, 65, 76, 76, 99, 99, 140, 140, 144, 144, 158, 158, 171, 171, 182, 182, 212, 212, 225, 225, 239, 239, 272, 272, 274, 274, 302, 302, 310, 310, 343, 343, 358, 358, 368, 368, 376, 376, 417, 417, 431, 431, 454, 454, 463, 463, 501, 501, 508, 508, 579, 579, 647, 647], "q = (0, 1/2, 1/2)": [24, 24, 49, 49, 51, 51, 70, 70, 75, 75, 99, 99, 130, 130, 164, 164, 168, 168, 189, 189, 200, 200, 217, 217, 227, 227, 234, 234, 259, 259, 284, 284, 287, 287, 322, 322, 336, 336, 350, 350, 362, 362, 394, 394, 403, 403, 418, 418, 449, 449, 477, 477, 482, 482, 493, 493, 606, 606, 649, 649], "q = (1/2, 0, 1/2)": [27, 27, 43, 43, 48, 48, 61, 61, 76, 76, 92, 92, 114, 114, 139, 139, 181, 181, 187, 187, 198, 198, 209, 209, 232, 232, 242, 242, 259, 259, 278, 278, 307, 307, 312, 312, 337, 337, 348, 348, 365, 365, 373, 373, 412, 412, 423, 423, 451, 451, 466, 466, 498, 498, 513, 513, 585, 585, 650, 650], "q = (0, 1/2, 0)": [31, 31, 49, 49, 56, 56, 65, 65, 79, 79, 98, 98, 142, 142, 157, 157, 175, 175, 181, 181, 194, 194, 213, 213, 225, 225, 241, 241, 258, 258, 269, 269, 297, 297, 322, 322, 340, 340, 358, 358, 375, 375, 386, 386, 415, 415, 417, 417, 452, 452, 464, 464, 494, 494, 497, 497, 596, 596, 646, 646], "q = (0, 0, 1/2)": [38, 38, 49, 49, 57, 57, 65, 65, 79, 79, 102, 102, 121, 121, 134, 134, 178, 178, 200, 200, 210, 210, 218, 218, 229, 229, 247, 247, 265, 265, 290, 290, 297, 297, 322, 322, 339, 339, 346, 346, 379, 379, 398, 398, 413, 413, 430, 430, 445, 445, 451, 451, 481, 481, 491, 491, 591, 591, 649, 649]}, "dispersion_cm-1": {"(ζ, 0, 0)": {"ζ = 0": [0, 0, 0, 47, 51, 56, 58, 72, 74, 77, 97, 103, 108, 127, 142, 153, 159, 173, 194, 197, 201, 210, 219, 224, 238, 246, 257, 261, 265, 280, 282, 296, 298, 302, 318, 324, 332, 336, 344, 345, 374, 381, 391, 407, 414, 416, 426, 428, 429, 439, 445, 468, 469, 483, 493, 522, 560, 585, 640, 653], "ζ = 1/4*": [36, 37, 42, 43, 56, 60, 61, 73, 75, 87, 87, 103, 108, 116, 151, 152, 160, 172, 183, 186, 193, 208, 212, 229, 234, 239, 244, 253, 258, 272, 278, 285, 301, 312, 312, 318, 324, 326, 341, 354, 364, 365, 381, 399, 409, 416, 424, 424, 440, 446, 465, 472, 475, 489, 496, 518, 575, 597, 644, 653], "ζ = 1/2": [-28, 8, 24, 44, 45, 62, 66, 68, 76, 82, 87, 90, 116, 131, 142, 149, 179, 184, 188, 188, 205, 206, 207, 220, 234, 235, 236, 245, 259, 270, 279, 280, 283, 294, 302, 313, 323, 324, 331, 342, 344, 358, 395, 396, 404, 419, 419, 427, 446, 446, 466, 473, 485, 489, 505, 526, 583, 609, 649, 652]}, "(0, ζ, 0)": {"ζ = 0": [0, 0, 0, 8, 56, 58, 61, 61, 72, 74, 97, 99, 108, 127, 141, 154, 154, 177, 196, 201, 209, 213, 219, 228, 232, 246, 260, 261, 275, 279, 282, 296, 302, 305, 324, 326, 332, 341, 344, 345, 350, 381, 391, 407, 409, 414, 416, 429, 430, 434, 443, 469, 480, 493, 494, 513, 560, 600, 640, 653], "ζ = 1/4*": [31, 34, 37, 54, 55, 62, 62, 68, 73, 87, 89, 91, 108, 126, 149, 162, 168, 174, 176, 201, 204, 205, 217, 226, 227, 238, 247, 252, 266, 275, 278, 283, 290, 293, 319, 331, 336, 340, 345, 354, 370, 382, 389, 394, 407, 413, 419, 425, 439, 448, 450, 476, 479, 485, 504, 509, 573, 601, 642, 651], "ζ = 1/2": [31, 31, 49, 49, 56, 56, 65, 65, 79, 79, 98, 98, 142, 142, 157, 157, 175, 175, 181, 181, 194, 194, 213, 213, 225, 225, 241, 241, 258, 258, 269, 269, 297, 297, 322, 322, 340, 340, 358, 358, 375, 375, 386, 386, 415, 415, 417, 417, 452, 452, 464, 464, 494, 494, 497, 497, 596, 596, 646, 646]}, "(0, 0, ζ)": {"ζ = 0": [0, 0, 0, 36, 51, 56, 58, 72, 74, 97, 97, 103, 108, 127, 142, 150, 159, 173, 194, 197, 201, 210, 213, 219, 238, 246, 261, 261, 265, 282, 285, 296, 296, 302, 318, 324, 330, 340, 344, 345, 374, 381, 391, 407, 414, 416, 416, 428, 429, 437, 445, 456, 469, 493, 494, 522, 560, 587, 640, 653], "ζ = 1/4*": [28, 31, 35, 47, 52, 58, 68, 68, 70, 81, 96, 108, 112, 122, 137, 151, 165, 181, 195, 195, 201, 211, 215, 221, 232, 246, 249, 257, 259, 275, 289, 293, 295, 301, 318, 325, 332, 343, 344, 347, 372, 387, 389, 403, 413, 413, 424, 430, 438, 442, 445, 461, 462, 492, 492, 506, 577, 590, 643, 652], "ζ = 1/2": [38, 38, 49, 49, 57, 57, 65, 65, 79, 79, 102, 102, 121, 121, 134, 134, 178, 178, 200, 200, 210, 210, 218, 218, 229, 229, 247, 247, 265, 265, 290, 290, 297, 297, 322, 322, 339, 339, 346, 346, 379, 379, 398, 398, 413, 413, 430, 430, 445, 445, 451, 451, 481, 481, 491, 491, 591, 591, 649, 649]}}, "density_of_states": {"bin_width_cm-1": 40, "percent_of_modes": [3, 12, 5, 5, 9, 9, 7, 8, 8, 6, 7, 7, 6, 1, 3, 0, 3], "percent_imaginary": 0.9}, "mean_frequency_cm-1": null, "zero_point_energy_meV_per_atom": null, "vibrational_entropy_J_per_K_mol_atoms": null, "isochoric_heat_capacity_J_per_K_mol_atoms": null}, "ground_state": {"method": "r²SCAN+U", "program": "our DFT code", "energy_above_hull_meV_per_atom": 35, "magnetic_order": "antiferromagnetic"}, "notes_on_the_results": {"notes": ["There are imaginary modes at 3 of the 8 wavevectors that were calculated. The lowest calculated mode is 39i cm⁻¹ at q = (1/2, 1/2, 1/2). It has 81% of its kinetic energy on Bi. So the crystal would distort at 0 K, unless zero-point motion prevents it. Heat can make such a structure stable, which harmonic phonons can't show.", "The optical frequencies at Γ are without the shift of the longitudinal modes, which takes none above the highest.", "The sums over the modes don't count as values, since they need every mode to be real. With every imaginary mode, which is 0.9% of all, taken as a real one of the same size, the sums over the zone give a mean frequency of 282 cm⁻¹, a zero-point energy of 52.5 meV per atom, and at 298 K an entropy of 25.8 and a heat capacity of 20.8 J/(K·mol of atoms). The lowest gap in the spectrum runs from 533 to 560 cm⁻¹.", "The forces are those of its calculated antiferromagnetic order at 0 K.", "The remaining notes are on the crystal's structure and ground state.", "The ground state's band edges weren't searched for again with spin–orbit coupling, so its gap with that may be too wide."]}, "run_times": {"this_property": ["Our DFT code, r²SCAN+U single point, 146 runs (spin-polarised): from 97 s (40 atoms, 64 k-points) to 23 min (80 atoms, 32 k-points) on 16 vCPUs, summing to 17 h.", "Our DFT code, PBEsol+U single point, 3 runs (40 atoms, spin-polarised): from 15 s (24 k-points) to 66 s (96 k-points) on 16 vCPUs, summing to 1.8 min.", "Our DFT code, PBEsol+U search for the lowest filling of the orbitals (40 atoms, 9 k-points, spin-polarised, light settings): 13 min on 4 vCPUs (Intel Xeon).", "Our DFT code, PBEsol+U relaxation (40 atoms, 24 k-points, spin-polarised, 7 steps): 32 s on 16 vCPUs (AMD EPYC).", "Our DFT code, PBEsol+U single point with band energies, 2 runs (40 atoms, 96 k-points, spin-polarised): 26 s (bands at 11 k-points) and 43 s (bands at 61 k-points) on 16 vCPUs (AMD EPYC).", "Our DFT code, PBEsol+U DFPT permittivity and Born charges with their ground state (40 atoms, 32 k-points, further k-points of its own for the field's response, spin-polarised): 4.7 min on 16 vCPUs (AMD EPYC).", "phonopy, phonon spectrum and thermal properties from given force constants (20 atoms): 19 s on 4 vCPUs (Intel Xeon).", "phonopy, phonon density of states from given force constants (20 atoms): 5 s on 4 vCPUs (Intel Xeon).", "phonopy, phonon dispersion from given force constants (20 atoms): 3 s on 4 vCPUs (Intel Xeon).", "Together these used 267 vCPU-hours."]}}